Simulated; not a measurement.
{"formula": "LiUI6", "space_group": "P-31m", "property": "band gap", "method": {"name": "HSE06, without phonons or spin–orbit coupling", "program": "dft", "known_error": "We have no test on such magnets, and in our tests on four magnetic dioxides of actinides HSE06 missed the measured gap by 0.3 eV on average."}, "notes": ["Whether the gap is direct is judged in the zone of the magnetic cell, which is twice as large as the crystal's primitive cell and folds its bands.", "Spin–orbit coupling, which is left out, splits a partly filled f shell, and may change this gap markedly.", "The remaining notes are on the crystal's structure and ground state.", "A partly filled 5f shell has several states in r²SCAN, and a calculation can end in one that is up to 0.1 eV per atom above the lowest, with another gap and another ranking of the magnetic orders.", "The ground state's moments on uranium are the spins alone, without the orbital moments that spin–orbit coupling brings. The real moments on uranium, and their order, may be quite different, or they may vanish.", "r²SCAN puts the filled 5f levels of uranium too high and the empty ones too low, so the real gap may be much wider than r²SCAN's, as it was by 1.5 to 2 eV in our tests of three dioxides.", "r²SCAN+rVV10 can choose the wrong magnetic order, or give one to a crystal that really has none."], "structure": {"cell": {"a": 7.243, "c": 7.032}, "sites": [["Li", "1a", 0, 0, 0], ["U", "1b", 0, 0, 0.5], ["I", "6k", 0.325, 0, 0.2532]], "relaxed_in": "r²SCAN+rVV10", "starting_structure": "a calculated one from the Alexandria database"}, "values": {"band_gap_eV": 1.68, "gap_type": "indirect", "least_direct_gap_eV": 1.72, "band_gap_with_spin_orbit_eV": null}, "ground_state": {"method": "r²SCAN+rVV10", "program": "dft", "energy_above_hull_meV_per_atom": 0, "band_gap_eV": 1.03, "band_gap_with_spin_orbit_eV": 0.99, "magnetic_order": "antiferromagnetic"}, "notes_on_the_results": {"notes": ["HSE06 with spin–orbit coupling isn't set up here for magnets. The change that the coupling makes in r²SCAN+rVV10 would leave a gap of 1.64 eV, but what it does to this partly filled shell there needn't hold in HSE06.", "The remaining notes are on the crystal's structure and ground state.", "The crystal's relaxation began in space group C2/m with 8 atoms in the primitive cell, and ended within 0.03 Å of the higher symmetry of space group P-31m."]}, "run_times": {"this_property": ["HSE06 single point with band energies, 2 runs (16 atoms, 12 k-points, bands at 8 k-points, spin-polarised): 13 min each on 32 vCPUs (Intel Xeon).", "PBEsol+U single point, 2 runs (16 atoms, 4 k-points, spin-polarised): 40 s to 2.4 min each on 4 vCPUs (Intel Xeon).", "PBEsol+U single point (16 atoms, 4 k-points, spin-polarised): 55 s on 16 vCPUs (AMD EPYC).", "PBEsol+U search for the lowest filling of the orbitals (16 atoms, 4 k-points, spin-polarised, light settings): 2.6 min on 4 vCPUs (Intel Xeon).", "Together these used 14 vCPU-hours."]}}